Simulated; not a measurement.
{"formula": "RuN2", "space_group": "Pnnm", "property": "relaxed structure and formation energy", "method": {"name": "r²SCAN", "program": "dft", "known_error": "On compounds other than oxides and halides in our tests, it missed measured formation enthalpies by 0.06 eV per atom and volumes by 1.6% on average. Its competing phases and elements may have used any of our builds. Put on one zero, their energies agreed within 0.13 meV per atom in nine of ten, but about one magnetic run in fifty ended in another state."}, "notes": ["A learned potential took the relaxation's first steps, and DFT finished it. No distortion of lower symmetry was looked for, except any that an order of spins or orbitals brings, so the crystal may be unstable against one.", "The hull is built from a list of measured and predicted phases of these elements, in the same method. Most of those were relaxed by a learned potential and then loosely by DFT, which in a few left the potential's cell as it was.", "In our tests the cohesive energies of 22 transition metals missed by 0.4 eV per atom on average, and a compound carries its elements' errors in proportion.", "The states at the Fermi level are averaged over about 0.1 eV.", "The formation energy is relative to hcp Ru and N₂ molecules.", "Our list of phases has no other structure of this formula, so none was compared.", "The relaxed crystal is itself among the listed phases, one from the Materials Project."], "values": {"formation_energy_eV_per_atom": 0.26, "energy_above_hull_meV_per_atom": 270, "cohesive_energy_eV_per_atom": 5.03, "band_gap_eV": 0.0, "states_at_fermi_level_per_eV_per_atom": 0.34, "unenhanced_sommerfeld_coefficient_mJ_per_K2_per_mol_of_atoms": 0.8, "density_g_per_cm3": 7.96, "volume_Å3_per_atom": 8.98, "magnetic_order": "none", "dimensions_of_bonding": 3, "is_polar": false, "nearest_neighbours_Å": {"N–N": 1.33, "Ru–N": 2.06}, "neighbours": {"Ru": "6 N (2 at 2.06 and 4 at 2.10 Å) and 2 Ru at 2.71 Å [RuN₆ octahedron, angles 81 to 99°]", "N": "1 N at 1.33 Å and 3 Ru (1 at 2.06 and 2 at 2.10 Å)"}, "lowest_mixture_of_other_formulas": [{"formula": "N2", "space_group": "Pa-3", "share_of_atoms": 0.667, "formation_energy_eV_per_atom": -0.016, "structure_is_from": "the Materials Project"}, {"formula": "Ru", "share_of_atoms": 0.333}], "energy_above_that_mixture_meV_per_atom": 270}, "structure": {"cell": {"a": 4.065, "b": 4.889, "c": 2.71}, "sites": [["Ru", "2a", 0, 0, 0], ["N", "4g", 0.1218, 0.409, 0]], "relaxed_in": "r²SCAN", "before_relaxation": {"source": "a calculated one from the Open Quantum Materials Database", "space_group": "Pnnm", "cell": {"a": 4.1, "b": 4.9, "c": 2.693}, "sites": [["Ru", "2a", 0, 0, 0], ["N", "4g", 0.121, 0.4086, 0]]}}, "notes_on_the_results": {"notes": ["Through its 6 N, Ru shares edges with 2 Ru, and corners with 8 Ru (Ru–N–Ru 112°).", "No lower state came from starting with parallel spins."]}, "run_times": {"relaxation_and_ground_state": ["r²SCAN single point, 5 runs (6 atoms): from 3 s (168 k-points, spin-polarised) to 11 s (792 k-points, spin-polarised, light settings) on 4 vCPUs, summing to 35 s.", "r²SCAN relaxation (6 atoms, 700 k-points, 7 steps): 14 s on 4 vCPUs (Intel Xeon Platinum 8488C).", "r²SCAN single point with band energies (6 atoms, 792 k-points, bands at 624 k-points): 7 s on 4 vCPUs (AMD EPYC 9R45).", "Together these used 3.7 vCPU-minutes."]}}